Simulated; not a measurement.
{"formula": "NbCrSi", "space_group": "P-62m", "property": "surface energy and work function", "of": {"face": "(0 0 0 1)", "terminations": ["Nb3Si, with Cr3Si2 at 1.82 Å beneath it as cut", "Cr3Si2, with Nb3Si at 1.82 Å beneath it as cut"]}, "method": {"name": "r²SCAN on a slab", "program": "dft", "known_error": "In our r²SCAN tests on four faces of Fe and Ni, work functions were 0.25 to 1.0 eV too low, and Fe's mean surface energy matched measurement; other magnets' are untested."}, "notes": ["The slab was started in the crystal's magnetic order, and no other was tried at the face.", "The surface stress is rough: in our test on one face of a metal, it went from 0.8 to 1.9 N/m with the mesh and the thickness.", "The moments are sizes, for each element's outermost atoms, however deep those lie. Each is within a sphere whose radius is about 0.4 of its atom's shortest bond, so a change in that bond at the face changes the value by that alone.", "The cut breaks 24.8 Nb–Cr (2.85 to 2.97 Å), 16.6 Nb–Si (2.67 Å) and 8.3 Cr–Si (2.41 Å) bonds per nm², for the two new faces together.", "The slab's two sides differ, so its energy and stress are their means, and any pair of numbers is in the order of the terminations.", "The slab is bare and stoichiometric. A learned potential (PET-OMat) chose its cut and starting positions, from which r²SCAN relaxed it, with its middle held. A reconstruction may have been missed, and no other thickness was tried.", "The remaining notes are on the crystal's structure and ground state.", "r²SCAN puts the magnetic metals Cr, Fe and Co too low in energy beside many of their compounds, so one that has been made can seem unstable, most of all where that element is among its competing phases.", "r²SCAN can give a metal moments that are too large, or that the real one lacks, and can choose the wrong order."], "caution": "The crystal's structure or ground state is in some doubt; see the notes after the results.", "values": {"mean_surface_energy_J_per_m2": 2.47, "work_function_eV": [3.81, 4.39], "mean_tensile_surface_stress_averaged_over_directions_N_per_m": 1.1, "outer_atoms_move_out_from_slab_middle_A": [{"Nb": -0.26, "Si": 0.15}, {"Cr": 0.05, "Si": -0.07}], "moment_within_spheres_of_topmost_atoms_μB": [{"Nb": 0.62, "Cr": 1.89}, {"Nb": 0.4, "Cr": 3.18}], "their_moment_within_spheres_in_the_crystal_μB": [{"Nb": 0.31, "Cr": 2.36}, {"Nb": 0.31, "Cr": 2.36}]}, "structure": {"cell": {"a": 6.467, "c": 3.647}, "sites": [["Nb", "3f", 0.4158, 0, 0], ["Cr", "3g", 0.7553, 0, 0.5], ["Si", "1a", 0, 0, 0], ["Si", "2d", "1/3", "2/3", 0.5]], "relaxed_in": "r²SCAN", "starting_structure": "a calculated one from the Materials Project", "slab": {"atoms": 36, "thickness_A": 14.6, "surface_cell": {"a": 6.47, "b": 6.47, "gamma": 120.0}}}, "ground_state": {"method": "r²SCAN", "program": "dft", "energy_above_hull_meV_per_atom": 29, "magnetic_order": "ferromagnetic"}, "notes_on_the_results": {"notes": ["The remaining notes are on the crystal's structure and ground state.", "The crystal lies 29 meV per atom above another structure of this formula, one from our own calculations in space group Pnma."]}, "run_times": {"this_property": ["The learned potential PET-OMat, first guess at the structure, which DFT may not use (9 atoms): 9 s on 4 vCPUs (AMD EPYC).", "The learned potential PET-OMat, screening and relaxations of candidate slabs, 3 runs (at most 96 atoms): from 28 s (1 face) to 2.9 min (11 faces) on 16 vCPUs (AMD EPYC), summing to 4.2 min.", "r²SCAN relaxation in a fixed cell, 3 runs (spin-polarised, cell with vacuum): from 61 s (18 atoms, 60 k-points, 5 steps) to 2.9 min (45 atoms, 25 k-points, 6 steps) on 16 vCPUs (AMD EPYC), summing to 5.1 min.", "r²SCAN single point, 6 runs (spin-polarised): from 23 s (9 atoms, 1,458 k-points) to 3.6 min (45 atoms, 64 k-points, cell with vacuum) on 16 vCPUs (AMD EPYC), summing to 8.2 min.", "Together these used 4.7 vCPU-hours.", "These runs were for 3 cuts of its faces together."]}}